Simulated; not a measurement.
{"material": "amorphous La₅₁Al₃₄Zr₁₅ oxynitride with 16% N", "nominal_atomic_percent": {"Al": 13.83, "La": 20.75, "N": 9.49, "O": 49.83, "Zr": 6.1}, "how_its_cells_were_made": "The learned potential PET-MAD-S 1.6 cooled 6 melts of about 98 atoms (starting temperature 3600 to 4300 K) at 79 to 95 K/ps, with its pressure corrected to DFT's, to 45% of their starting temperature, and then to 300 K in a few ps. VASP, in r²SCAN+rVV10 without spin, then relaxed each glass's atoms and volume at 0 K. Springs kept the hot anions from pairing. So fast a quench leaves more disorder than a real glass has, and the composition may really crystallise or unmix.", "cell": "Number 4 of 6. One cell's values scatter about the glass's.", "atoms_in_the_cell": {"Al": 13, "La": 20, "N": 9, "O": 48, "Zr": 6}, "structure": {"method": "A learned potential's quench, last relaxed in r²SCAN+rVV10 by our DFT code.", "cubic_cell_side_angstrom": 11.229, "positions_angstrom": {"Al": [[8.79, 8.32, 7.59], [5.1, 8.4, 8.85], [1.84, 6.55, 4.42], [5.0, 7.49, 0.55], [6.19, 7.6, 6.03], [0.02, 0.79, 4.89], [3.28, 4.75, 3.03], [7.57, 6.81, 10.44], [2.14, 8.91, 0.82], [10.1, 5.72, 8.51], [7.78, 8.21, 1.93], [2.36, 6.27, 1.23], [3.05, 2.83, 8.59]], "La": [[7.86, 3.46, 8.31], [9.89, 6.41, 5.12], [0.73, 3.87, 6.38], [5.68, 1.62, 3.09], [2.6, 6.11, 9.18], [8.59, 2.64, 4.84], [0.34, 3.31, 2.63], [5.79, 0.27, 6.74], [9.28, 0.0, 1.34], [4.68, 3.88, 0.37], [0.59, 3.19, 10.58], [2.92, 10.78, 8.95], [4.29, 8.8, 3.53], [1.18, 8.72, 6.6], [4.74, 4.32, 5.77], [8.55, 3.73, 0.4], [6.71, 5.46, 2.94], [8.35, 9.94, 4.83], [10.81, 8.77, 10.19], [10.38, 0.66, 8.27]], "N": [[10.22, 0.08, 3.6], [10.57, 9.13, 1.57], [1.26, 7.35, 0.28], [3.83, 0.14, 3.33], [4.85, 3.93, 2.94], [0.41, 6.94, 3.28], [4.55, 1.33, 0.6], [5.55, 10.23, 8.99], [8.68, 10.15, 7.42]], "O": [[5.44, 7.27, 7.56], [10.49, 4.98, 0.99], [2.93, 3.85, 10.03], [2.4, 4.77, 4.54], [7.7, 3.22, 2.68], [4.36, 1.67, 8.63], [1.67, 1.83, 1.29], [1.49, 1.97, 8.56], [10.41, 4.13, 4.46], [2.03, 9.65, 2.44], [3.28, 8.33, 8.87], [7.27, 0.14, 11.09], [7.7, 9.82, 2.54], [10.37, 1.66, 6.16], [10.18, 2.24, 1.08], [3.46, 10.83, 6.61], [4.48, 1.99, 5.37], [1.96, 10.4, 11.11], [6.07, 7.63, 1.97], [6.48, 3.02, 10.31], [8.64, 5.57, 9.58], [8.06, 8.21, 9.2], [7.36, 1.11, 8.46], [8.57, 7.66, 0.43], [6.82, 5.47, 0.47], [9.74, 4.72, 7.11], [10.49, 8.72, 5.14], [3.84, 6.17, 0.18], [2.65, 8.04, 4.97], [5.95, 9.23, 5.35], [3.91, 8.78, 0.96], [7.17, 0.79, 4.8], [3.05, 4.16, 7.42], [0.91, 6.3, 6.02], [1.15, 10.7, 5.2], [9.79, 2.74, 9.46], [5.87, 7.55, 10.27], [0.69, 10.06, 8.49], [9.64, 10.67, 10.19], [3.16, 6.56, 2.83], [6.93, 3.62, 6.16], [10.3, 7.43, 7.97], [1.32, 2.04, 4.64], [0.46, 5.21, 9.1], [8.67, 7.03, 3.0], [2.2, 4.53, 1.61], [7.99, 7.56, 6.21], [5.67, 6.39, 4.86]], "Zr": [[7.7, 10.27, 9.3], [5.78, 1.08, 10.2], [0.22, 9.44, 3.38], [2.92, 0.72, 5.02], [10.52, 6.96, 1.67], [2.9, 0.37, 1.41]]}}, "density": {"method": "The volume that VASP's r²SCAN+rVV10 gave after the learned potential's quench.", "known_error": "It was 4% from the measured density (root mean square) in 45 oxide glasses and dense films.", "g_per_cm3": 5.36}, "thermal_conductivity": {"method": "Calculated by the harmonic theory of Allen and Feldman, in r²SCAN+rVV10 without spin, by our plane-wave PAW DFT code. That relaxed the cell's atoms again at its volume, to 0.003 eV/Å, and found its force constants by perturbation theory, at 500 eV and Γ. They were interpolated to 4×4×4 wavevectors, with the long-ranged forces of the Born charges. A mode's diffusivity sums its couplings to the others by the heat flux, and we gave that sum's delta function a Gaussian's standard deviation of 1.1 meV, which is four spacings of the lower half of the modes. The modes have Bose–Einstein statistics, and the structure is frozen at every temperature. Anharmonicity, the long free paths of sound waves, any electrons' heat and a film's interfaces are left out.", "known_error": "It usually reads low, and it failed its check on films. For about 55 bulk oxide glasses at room temperature, it gave a median 0.8 of the measured value, and 0.65 to 1.1 for eight in ten. About a quarter of those were measured as diffusivities, which we multiplied by our own heat capacities. For 19 oxide and nitride films the median was 0.8 too, but that range was 0.5 to 1.6, and it predicted the changes between one laboratory's films no better than assuming none. In–Zn and In–Ga–Zn oxides read 0.45 to 0.75, and no oxide of Hf or Zr could be checked. Other temperatures are nearly unchecked, and the cold values can be much lower still, as Si₃N₄'s was at 100 K.", "at_300_k_w_per_m_k": 0.755, "along_x_y_and_z_at_300_k_w_per_m_k": [0.802, 0.712, 0.749], "by_temperature_w_per_m_k": {"100 K": 0.387, "150 K": 0.533, "200 K": 0.635, "250 K": 0.705, "300 K": 0.755, "400 K": 0.815, "500 K": 0.848, "600 K": 0.868}}, "dielectric_response": {"method": "Perturbation theory in r²SCAN+rVV10 by our DFT code, on a shifted 2×2×2 mesh, with the ions' part from the harmonic modes at Γ. One soft mode can dominate that part in a cell.", "known_error": "These weren't themselves checked against measurements. In 356 oxide cells both constants were a median 2% above those of a method in VASP, whose static constant erred by about 25% against measured oxides. That one was 1.6 to 1.8 times too high for five of nine films with much La or Zr, and only 0.4 to 0.6 of the four highest measured constants, those of Nb₂O₅, SrTa₂O₆, LaLuO₃ and a bismuth borate.", "electronic_dielectric_constant": 4.27, "static_dielectric_constant": 21.7, "mean_born_charges_e": {"Al": 2.67, "La": 4.09, "N": -2.89, "O": -2.43, "Zr": 4.34}}, "run_times": ["r²SCAN+rVV10 relaxation, perturbation theory with a field and Allen–Feldman sums in our DFT code (96 atoms): 525 s on 16 vCPUs (AMD EPYC)."]}